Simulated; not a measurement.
{"material": "amorphous Nd₀.₆Sc₀.₄O₁.₅ on 4H-SiC", "family": "amorphous insulators on GaN and silicon carbide", "design": {"channel": "4H-SiC", "host": "Nd", "guest": "Sc", "share": 0.4, "nitrogen": 0}, "what": "one periodic stack of amorphous Nd₀.₆Sc₀.₄O₁.₅ and 4H-SiC(0001), with two interfaces", "formula": "Nd23Sc15C120H24O69Si120", "method": "Quenched from the melt with the learned potential PET-MAD, and partly relaxed in r²SCAN (our DFT code) with the channel's inner planes held. The barriers use this stack's line-up, HSE06 edges for the channel, and dielectric-dependent PBE0 edges for the vibrating glass. The channel is two mirrored halves, whose backs are capped with hydrogen and face each other across a gap.", "check_against_measurements": {"summary": "Barriers for holes were compared with 18 photoemission values from three groups, mostly of simple oxides on GaN. A change of insulator within one group's values was 0.63 eV off, against 1.03 eV for predicting no change, but among the metal oxides alone it was hardly better than predicting no change. Barriers for electrons failed the same check (1.6 eV off, no better than no change), and oxynitrides, the interface's own dipole and the other properties are unchecked.", "properties": {"barrier for holes": {"bar": "missed, with an error in a change of 0.63 eV, where 0.5 was allowed and predicting no change gives 1.03", "least_change_taken_as_resolved": "0.65 eV"}}, "failed": {"barrier for electrons": "an error in a change of 1.63 eV, against a bar of 0.50 and 1.60 for predicting no change"}}, "known_limit": "Against 12 measured cases on GaN and SiC, ten of this method's conduction edges were within about 0.8 eV, as often high as low. MgO's was about 3 eV too low, and that of an oxide of Al and Ti 1.5 eV too high. So a change in the barrier for electrons between insulators was no better than predicting none. Where our DFT code holds a lanthanide's 4f shell in the core, it uses pslibrary's PAW files with an added f projector. That projector was set by agreement with VASP, so a repeat in VASP isn't wholly independent.", "caveats": ["The learned potential treated Nd as La. DFT has Nd with its 4f shell in the core, so the edges leave out any 4f levels.", "By our own rule, a cell is partly crystallised if its cations' strongest Bragg peak is over half a perfect crystal's. Glassy ones have 0.15 to 0.4 of it, and some lie between.", "The hybrid's gaps of these glasses can miss those of real films by about 2 eV either way. Silica's is 9.9 eV against a measured 8.9 (Afanas'ev and Stesmans, 2000), and MgO's barriers on GaN are 2.3 eV for holes and 0.1 for electrons, against a measured 1.2 and 2.8 (Supardan and colleagues, 2019)."], "quench_ps": 13.8, "partly_crystallised": false, "strongest_bragg_peak_of_the_cations": 0.271, "barriers_ev": {"electrons": -0.245, "holes": 2.416}, "r2scan_gap_at_one_k_point_ev": 1.974, "largest_force_left_ev_angstrom": 0.389, "structure_from_learned_potential": {"lattice_angstrom": [[9.228, 5.328, 0.0], [-9.228, 5.328, 0.0], [0.0, 0.0, 46.396]], "sites_fractional": [["Si", 0.0023, 0.4975, 0.5904], ["Si", 0.1644, 0.8303, 0.5902], ["Si", 0.0005, 0.9986, 0.5917], ["Si", 0.1667, 0.3339, 0.5925], ["Si", 0.3344, 0.6714, 0.5916], ["Si", 0.3386, 0.1664, 0.5928], ["Si", 0.5011, 0.5031, 0.5925], ["Si", 0.668, 0.8363, 0.5917], ["Si", 0.5042, 0.0012, 0.5897], ["Si", 0.6716, 0.3327, 0.5898], ["Si", 0.8328, 0.6657, 0.5911], ["Si", 0.8338, 0.1665, 0.59], ["C", 0.1668, 0.6656, 0.577], ["C", 0.3343, 0.9993, 0.5779], ["C", 0.1699, 0.1674, 0.5791], ["C", 0.3333, 0.5013, 0.5788], ["C", 0.5019, 0.8338, 0.5771], ["C", 0.5021, 0.335, 0.5784], ["C", 0.667, 0.6683, 0.5781], ["C", 0.835, 0.0001, 0.5775], ["C", 0.6687, 0.1662, 0.576], ["C", 0.8369, 0.5016, 0.5771], ["C", 0.9989, 0.8326, 0.5773], ["C", 0.0016, 0.3317, 0.5771], ["Si", 0.1666, 0.6663, 0.5364], ["Si", 0.3334, 0.0002, 0.5367], ["Si", 0.1674, 0.167, 0.5374], ["Si", 0.3332, 0.5001, 0.5372], ["Si", 0.5003, 0.8331, 0.5365], ["Si", 0.4998, 0.3336, 0.5371], ["Si", 0.6665, 0.6669, 0.5369], ["Si", 0.8335, 0.9997, 0.5366], ["Si", 0.667, 0.1665, 0.5359], ["Si", 0.8342, 0.5006, 0.5364], ["Si", 0.9995, 0.8332, 0.5366], ["Si", 0.0005, 0.333, 0.5364], ["C", 0.1667, 0.5, 0.5229], ["C", 0.3333, 0.8333, 0.5229], ["C", 0.1667, 1.0, 0.5229], ["C", 0.3333, 0.3333, 0.5229], ["C", 0.5, 0.6667, 0.5229], ["C", 0.5, 0.1667, 0.5229], ["C", 0.6667, 0.5, 0.5229], ["C", 0.8333, 0.8333, 0.5229], ["C", 0.6667, 1.0, 0.5229], ["C", 0.8333, 0.3333, 0.5229], ["C", 0.0, 0.6667, 0.5229], ["C", 0.0, 0.1667, 0.5229], ["Si", 0.1667, 0.5, 0.4821], ["Si", 0.3333, 0.8333, 0.4821], ["Si", 0.1667, 1.0, 0.4821], ["Si", 0.3333, 0.3333, 0.4821], ["Si", 0.5, 0.6667, 0.4821], ["Si", 0.5, 0.1667, 0.4821], ["Si", 0.6667, 0.5, 0.4821], ["Si", 0.8333, 0.8333, 0.4821], ["Si", 0.6667, 1.0, 0.4821], ["Si", 0.8333, 0.3333, 0.4821], ["Si", 0.0, 0.6667, 0.4821], ["Si", 0.0, 0.1667, 0.4821], ["C", 0.1667, 0.6667, 0.4685], ["C", 0.3333, 0.0, 0.4685], ["C", 0.1667, 0.1667, 0.4685], ["C", 0.3333, 0.5, 0.4685], ["C", 0.5, 0.8333, 0.4685], ["C", 0.5, 0.3333, 0.4685], ["C", 0.6667, 0.6667, 0.4685], ["C", 0.8333, 0.0, 0.4685], ["C", 0.6667, 0.1667, 0.4685], ["C", 0.8333, 0.5, 0.4685], ["C", 0.0, 0.8333, 0.4685], ["C", 0.0, 0.3333, 0.4685], ["Si", 0.1667, 0.6667, 0.4278], ["Si", 0.3333, 0.0, 0.4278], ["Si", 0.1667, 0.1667, 0.4278], ["Si", 0.3333, 0.5, 0.4278], ["Si", 0.5, 0.8333, 0.4278], ["Si", 0.5, 0.3333, 0.4278], ["Si", 0.6667, 0.6667, 0.4278], ["Si", 0.8333, 0.0, 0.4278], ["Si", 0.6667, 0.1667, 0.4278], ["Si", 0.8333, 0.5, 0.4278], ["Si", 0.0, 0.8333, 0.4278], ["Si", 0.0, 0.3333, 0.4278], ["C", 1.0, 0.5, 0.4144], ["C", 0.1667, 0.8333, 0.4144], ["C", 0.0, 0.0, 0.4144], ["C", 0.1667, 0.3333, 0.4144], ["C", 0.3333, 0.6667, 0.4144], ["C", 0.3333, 0.1667, 0.4144], ["C", 0.5, 0.5, 0.4144], ["C", 0.6667, 0.8333, 0.4144], ["C", 0.5, 1.0, 0.4144], ["C", 0.6667, 0.3333, 0.4144], ["C", 0.8333, 0.6667, 0.4144], ["C", 0.8333, 0.1667, 0.4144], ["Si", 1.0, 0.5, 0.3736], ["Si", 0.1667, 0.8333, 0.3736], ["Si", 0.0, 0.0, 0.3736], ["Si", 0.1667, 0.3333, 0.3736], ["Si", 0.3333, 0.6667, 0.3736], ["Si", 0.3333, 0.1667, 0.3736], ["Si", 0.5, 0.5, 0.3736], ["Si", 0.6667, 0.8333, 0.3736], ["Si", 0.5, 1.0, 0.3736], ["Si", 0.6667, 0.3333, 0.3736], ["Si", 0.8333, 0.6667, 0.3736], ["Si", 0.8333, 0.1667, 0.3736], ["C", 0.1667, 0.6667, 0.36], ["C", 0.3333, 0.0, 0.36], ["C", 0.1667, 0.1667, 0.36], ["C", 0.3333, 0.5, 0.36], ["C", 0.5, 0.8333, 0.36], ["C", 0.5, 0.3333, 0.36], ["C", 0.6667, 0.6667, 0.36], ["C", 0.8333, 0.0, 0.36], ["C", 0.6667, 0.1667, 0.36], ["C", 0.8333, 0.5, 0.36], ["C", 0.0, 0.8333, 0.36], ["C", 0.0, 0.3333, 0.36], ["H", 0.1667, 0.6667, 0.3369], ["H", 0.3333, 0.0, 0.3369], ["H", 0.1667, 0.1667, 0.3369], ["H", 0.3333, 0.5, 0.3369], ["H", 0.5, 0.8333, 0.3369], ["H", 0.5, 0.3333, 0.3369], ["H", 0.6667, 0.6667, 0.3369], ["H", 0.8333, 0.0, 0.3369], ["H", 0.6667, 0.1667, 0.3369], ["H", 0.8333, 0.5, 0.3369], ["H", 0.0, 0.8333, 0.3369], ["H", 0.0, 0.3333, 0.3369], ["Si", 0.9947, 0.5011, 0.0007], ["Si", 0.1644, 0.8373, 0.9988], ["Si", 0.9979, 0.0028, 0.999], ["Si", 0.1658, 0.3375, 0.0001], ["Si", 0.3313, 0.6676, 0.9984], ["Si", 0.33, 0.1664, 0.9996], ["Si", 0.4977, 0.5006, 0.001], ["Si", 0.664, 0.8312, 0.9987], ["Si", 0.4997, 0.001, 0.9996], ["Si", 0.6621, 0.3328, 0.9997], ["Si", 0.8321, 0.6679, 0.0009], ["Si", 0.8309, 0.1707, 1.0], ["C", 0.1645, 0.669, 0.0123], ["C", 0.3315, 0.0008, 0.0128], ["C", 0.1645, 0.169, 0.0131], ["C", 0.3316, 0.5026, 0.0136], ["C", 0.4981, 0.8323, 0.0126], ["C", 0.4962, 0.3325, 0.0134], ["C", 0.6651, 0.6672, 0.0136], ["C", 0.8303, 0.0012, 0.0124], ["C", 0.6647, 0.168, 0.0137], ["C", 0.8296, 0.4998, 0.0139], ["C", 0.9992, 0.8366, 0.0133], ["C", 0.9989, 0.336, 0.0134], ["Si", 0.1666, 0.6675, 0.0538], ["Si", 0.3329, 0.0001, 0.0539], ["Si", 0.1663, 0.167, 0.0541], ["Si", 0.333, 0.5008, 0.0543], ["Si", 0.4997, 0.8328, 0.0537], ["Si", 0.4993, 0.3328, 0.0542], ["Si", 0.6664, 0.667, 0.0543], ["Si", 0.8326, 1.0, 0.0537], ["Si", 0.6663, 0.1667, 0.0542], ["Si", 0.8326, 0.4998, 0.0545], ["Si", 0.0003, 0.8342, 0.0541], ["Si", 0.9998, 0.3337, 0.0543], ["C", 0.1667, 0.5, 0.0677], ["C", 0.3333, 0.8333, 0.0677], ["C", 0.1667, 1.0, 0.0677], ["C", 0.3333, 0.3333, 0.0677], ["C", 0.5, 0.6667, 0.0677], ["C", 0.5, 0.1667, 0.0677], ["C", 0.6667, 0.5, 0.0677], ["C", 0.8333, 0.8333, 0.0677], ["C", 0.6667, 1.0, 0.0677], ["C", 0.8333, 0.3333, 0.0677], ["C", 0.0, 0.6667, 0.0677], ["C", 0.0, 0.1667, 0.0677], ["Si", 0.1667, 0.5, 0.1085], ["Si", 0.3333, 0.8333, 0.1085], ["Si", 0.1667, 1.0, 0.1085], ["Si", 0.3333, 0.3333, 0.1085], ["Si", 0.5, 0.6667, 0.1085], ["Si", 0.5, 0.1667, 0.1085], ["Si", 0.6667, 0.5, 0.1085], ["Si", 0.8333, 0.8333, 0.1085], ["Si", 0.6667, 1.0, 0.1085], ["Si", 0.8333, 0.3333, 0.1085], ["Si", 0.0, 0.6667, 0.1085], ["Si", 0.0, 0.1667, 0.1085], ["C", 0.1667, 0.6667, 0.1221], ["C", 0.3333, 0.0, 0.1221], ["C", 0.1667, 0.1667, 0.1221], ["C", 0.3333, 0.5, 0.1221], ["C", 0.5, 0.8333, 0.1221], ["C", 0.5, 0.3333, 0.1221], ["C", 0.6667, 0.6667, 0.1221], ["C", 0.8333, 0.0, 0.1221], ["C", 0.6667, 0.1667, 0.1221], ["C", 0.8333, 0.5, 0.1221], ["C", 0.0, 0.8333, 0.1221], ["C", 0.0, 0.3333, 0.1221], ["Si", 0.1667, 0.6667, 0.1628], ["Si", 0.3333, 0.0, 0.1628], ["Si", 0.1667, 0.1667, 0.1628], ["Si", 0.3333, 0.5, 0.1628], ["Si", 0.5, 0.8333, 0.1628], ["Si", 0.5, 0.3333, 0.1628], ["Si", 0.6667, 0.6667, 0.1628], ["Si", 0.8333, 0.0, 0.1628], ["Si", 0.6667, 0.1667, 0.1628], ["Si", 0.8333, 0.5, 0.1628], ["Si", 0.0, 0.8333, 0.1628], ["Si", 0.0, 0.3333, 0.1628], ["C", 1.0, 0.5, 0.1763], ["C", 0.1667, 0.8333, 0.1763], ["C", 0.0, 0.0, 0.1763], ["C", 0.1667, 0.3333, 0.1763], ["C", 0.3333, 0.6667, 0.1763], ["C", 0.3333, 0.1667, 0.1763], ["C", 0.5, 0.5, 0.1763], ["C", 0.6667, 0.8333, 0.1763], ["C", 0.5, 1.0, 0.1763], ["C", 0.6667, 0.3333, 0.1763], ["C", 0.8333, 0.6667, 0.1763], ["C", 0.8333, 0.1667, 0.1763], ["Si", 1.0, 0.5, 0.2171], ["Si", 0.1667, 0.8333, 0.2171], ["Si", 0.0, 0.0, 0.2171], ["Si", 0.1667, 0.3333, 0.2171], ["Si", 0.3333, 0.6667, 0.2171], ["Si", 0.3333, 0.1667, 0.2171], ["Si", 0.5, 0.5, 0.2171], ["Si", 0.6667, 0.8333, 0.2171], ["Si", 0.5, 1.0, 0.2171], ["Si", 0.6667, 0.3333, 0.2171], ["Si", 0.8333, 0.6667, 0.2171], ["Si", 0.8333, 0.1667, 0.2171], ["C", 0.1667, 0.6667, 0.2307], ["C", 0.3333, 0.0, 0.2307], ["C", 0.1667, 0.1667, 0.2307], ["C", 0.3333, 0.5, 0.2307], ["C", 0.5, 0.8333, 0.2307], ["C", 0.5, 0.3333, 0.2307], ["C", 0.6667, 0.6667, 0.2307], ["C", 0.8333, 0.0, 0.2307], ["C", 0.6667, 0.1667, 0.2307], ["C", 0.8333, 0.5, 0.2307], ["C", 0.0, 0.8333, 0.2307], ["C", 0.0, 0.3333, 0.2307], ["H", 0.1667, 0.6667, 0.2537], ["H", 0.3333, 0.0, 0.2537], ["H", 0.1667, 0.1667, 0.2537], ["H", 0.3333, 0.5, 0.2537], ["H", 0.5, 0.8333, 0.2537], ["H", 0.5, 0.3333, 0.2537], ["H", 0.6667, 0.6667, 0.2537], ["H", 0.8333, 0.0, 0.2537], ["H", 0.6667, 0.1667, 0.2537], ["H", 0.8333, 0.5, 0.2537], ["H", 0.0, 0.8333, 0.2537], ["H", 0.0, 0.3333, 0.2537], ["O", 0.1742, 0.3535, 0.9642], ["Nd", 0.176, 0.1589, 0.6604], ["O", 0.1247, 0.3114, 0.8424], ["Sc", 0.1396, 0.503, 0.9395], ["O", 0.3473, 0.1629, 0.6286], ["O", 0.7297, 0.1213, 0.7352], ["O", 0.9247, 0.1021, 0.7786], ["Nd", 0.3663, 0.5749, 0.665], ["O", 0.5168, 0.0044, 0.625], ["Sc", 0.1497, 0.0038, 0.9336], ["O", 0.2021, 0.6405, 0.8554], ["O", 0.6763, 0.1321, 0.9108], ["O", 0.3522, 0.5159, 0.7242], ["O", 0.008, 0.3596, 0.9079], ["Nd", 0.3354, 0.9075, 0.6587], ["O", 0.5706, 0.3333, 0.7253], ["O", 0.9274, 0.8854, 0.7304], ["O", 0.4082, 0.5384, 0.8222], ["Nd", 0.4641, 0.2275, 0.8861], ["Sc", 0.3744, 0.3402, 0.7215], ["O", 0.491, 0.4951, 0.9657], ["O", 0.3946, 0.2454, 0.8405], ["O", 0.4675, 0.9298, 0.8638], ["Nd", 0.9598, 0.1183, 0.7242], ["O", 0.776, 0.6169, 0.6886], ["O", 0.8192, 0.5007, 0.9157], ["Nd", 0.4058, 0.5729, 0.7726], ["O", 0.157, 0.3333, 0.6286], ["O", 0.8608, 0.0621, 0.677], ["Sc", 0.9869, 0.6777, 0.937], ["O", 0.0056, 0.4845, 0.626], ["O", 0.2849, 0.725, 0.8012], ["O", 0.208, 0.6705, 0.6828], ["O", 0.462, 0.4254, 0.9079], ["O", 0.5924, 0.1167, 0.6836], ["O", 0.6859, 0.3302, 0.6242], ["Sc", 0.5424, 0.9574, 0.7178], ["Sc", 0.4681, 0.188, 0.7634], ["Nd", 0.7231, 0.8883, 0.7833], ["O", 0.1009, 0.3346, 0.6888], ["O", 0.6603, 0.3317, 0.9647], ["Sc", 0.1656, 0.5096, 0.8209], ["O", 0.32, 0.6605, 0.9627], ["Nd", 0.8244, 0.8314, 0.6616], ["O", 0.8783, 0.3961, 0.6811], ["O", 0.1815, 0.1889, 0.9122], ["O", 0.8974, 0.0751, 0.8817], ["Nd", 0.7063, 0.1012, 0.8617], ["Sc", 0.141, 0.9312, 0.7216], ["O", 0.966, 0.8327, 0.9134], ["Sc", 0.3032, 0.8438, 0.7662], ["Nd", 0.1186, 0.5212, 0.7224], ["O", 0.5006, 0.9984, 0.965], ["Nd", 0.1954, 0.1832, 0.8113], ["O", 0.3785, 0.3133, 0.7697], ["O", 0.3869, 0.3613, 0.6789], ["O", 0.1088, 0.7464, 0.7432], ["O", 0.324, 0.0124, 0.7895], ["Nd", 0.9872, 0.6346, 0.6596], ["O", 0.6824, 0.307, 0.8591], ["O", 0.8284, 0.6624, 0.6268], ["Nd", 0.8125, 0.6234, 0.7385], ["O", 0.6908, 0.8822, 0.8325], ["Sc", 0.726, 0.2835, 0.7113], ["O", 0.6741, 0.6501, 0.7752], ["Sc", 0.3294, 0.3323, 0.9423], ["O", 0.9977, 0.9921, 0.6271], ["O", 0.6736, 0.8512, 0.6275], ["O", 0.1557, 0.8187, 0.6253], ["O", 0.6656, 0.8216, 0.9632], ["O", 0.9511, 0.4374, 0.8232], ["Nd", 0.2628, 0.8788, 0.8366], ["O", 0.7931, 0.6158, 0.8514], ["O", 0.6461, 0.7904, 0.8969], ["O", 0.3169, 0.1643, 0.9637], ["O", 0.831, 0.1665, 0.6257], ["O", 0.1108, 0.9019, 0.6799], ["Sc", 0.7851, 0.3117, 0.9367], ["O", 0.8349, 0.1858, 0.9646], ["Nd", 0.4718, 0.7077, 0.8583], ["Sc", 0.9747, 0.3157, 0.6536], ["O", 0.3368, 0.6883, 0.6266], ["O", 0.159, 0.8441, 0.9629], ["O", 0.5034, 0.5114, 0.6281], ["O", 0.4942, 0.831, 0.7553], ["O", 0.639, 0.2851, 0.7885], ["Nd", 0.5985, 0.3987, 0.6583], ["O", 0.3054, 0.0079, 0.9077], ["O", 0.1943, 0.1439, 0.7184], ["O", 0.9849, 0.4987, 0.9643], ["O", 0.5352, 0.8429, 0.6819], ["O", 0.0908, 0.9619, 0.8368], ["Nd", 0.816, 0.0093, 0.9322], ["O", 0.3783, 0.9966, 0.7316], ["O", 0.1394, 0.4412, 0.7757], ["O", 0.0008, 0.0094, 0.9637], ["Nd", 0.879, 0.8552, 0.8634], ["Sc", 0.672, 0.0217, 0.6537], ["Nd", 0.6622, 0.6222, 0.9289], ["O", 0.8361, 0.6671, 0.9659], ["Nd", 0.8712, 0.3026, 0.7818], ["O", 0.878, 0.4345, 0.7408], ["Sc", 0.0826, 0.2549, 0.8836], ["Nd", 0.3947, 0.8715, 0.9265], ["O", 0.1495, 0.6649, 0.9168], ["Nd", 0.6123, 0.4381, 0.8212], ["Nd", 0.9303, 0.513, 0.8701]]}, "structure_after_r2scan": {"lattice_angstrom": [[9.228, 5.328, 0.0], [-9.228, 5.328, 0.0], [0.0, 0.0, 46.396]], "sites_fractional": [["Si", 0.0018, 0.4987, 0.5897], ["Si", 0.1642, 0.8288, 0.591], ["Si", 0.999, 0.9966, 0.5925], ["Si", 0.1682, 0.3336, 0.593], ["Si", 0.334, 0.6692, 0.5914], ["Si", 0.3382, 0.1672, 0.593], ["Si", 0.5031, 0.5024, 0.5927], ["Si", 0.6658, 0.8354, 0.5908], ["Si", 0.5015, 0.9994, 0.5905], ["Si", 0.671, 0.3321, 0.5899], ["Si", 0.8337, 0.6642, 0.5901], ["Si", 0.8352, 0.1671, 0.591], ["C", 0.1674, 0.6656, 0.5768], ["C", 0.3333, 0.9991, 0.5784], ["C", 0.1682, 0.166, 0.5797], ["C", 0.3344, 0.5, 0.5791], ["C", 0.5002, 0.8331, 0.5769], ["C", 0.5021, 0.3346, 0.5783], ["C", 0.6672, 0.668, 0.578], ["C", 0.835, 0.0004, 0.578], ["C", 0.6685, 0.1646, 0.5769], ["C", 0.8357, 0.4998, 0.5765], ["C", 0.9999, 0.8328, 0.5776], ["C", 0.0023, 0.3316, 0.5777], ["Si", 0.1668, 0.6666, 0.5364], ["Si", 0.3332, 0.9999, 0.5371], ["Si", 0.1669, 0.1666, 0.5376], ["Si", 0.3333, 0.4997, 0.5373], ["Si", 0.4999, 0.8331, 0.5364], ["Si", 0.4999, 0.3336, 0.5371], ["Si", 0.6663, 0.6667, 0.5368], ["Si", 0.8337, 0.0, 0.5368], ["Si", 0.667, 0.1659, 0.5364], ["Si", 0.8339, 0.5002, 0.5362], ["Si", 1.0, 0.8334, 0.5367], ["Si", 0.0004, 0.3326, 0.5367], ["C", 0.1667, 0.5, 0.5229], ["C", 0.3333, 0.8333, 0.5229], ["C", 0.1667, 1.0, 0.5229], ["C", 0.3333, 0.3333, 0.5229], ["C", 0.5, 0.6667, 0.5229], ["C", 0.5, 0.1667, 0.5229], ["C", 0.6667, 0.5, 0.5229], ["C", 0.8333, 0.8333, 0.5229], ["C", 0.6667, 1.0, 0.5229], ["C", 0.8333, 0.3333, 0.5229], ["C", 0.0, 0.6667, 0.5229], ["C", 0.0, 0.1667, 0.5229], ["Si", 0.1667, 0.5, 0.4821], ["Si", 0.3333, 0.8333, 0.4821], ["Si", 0.1667, 1.0, 0.4821], ["Si", 0.3333, 0.3333, 0.4821], ["Si", 0.5, 0.6667, 0.4821], ["Si", 0.5, 0.1667, 0.4821], ["Si", 0.6667, 0.5, 0.4821], ["Si", 0.8333, 0.8333, 0.4821], ["Si", 0.6667, 1.0, 0.4821], ["Si", 0.8333, 0.3333, 0.4821], ["Si", 0.0, 0.6667, 0.4821], ["Si", 0.0, 0.1667, 0.4821], ["C", 0.1667, 0.6667, 0.4685], ["C", 0.3333, 0.0, 0.4685], ["C", 0.1667, 0.1667, 0.4685], ["C", 0.3333, 0.5, 0.4685], ["C", 0.5, 0.8333, 0.4685], ["C", 0.5, 0.3333, 0.4685], ["C", 0.6667, 0.6667, 0.4685], ["C", 0.8333, 0.0, 0.4685], ["C", 0.6667, 0.1667, 0.4685], ["C", 0.8333, 0.5, 0.4685], ["C", 0.0, 0.8333, 0.4685], ["C", 0.0, 0.3333, 0.4685], ["Si", 0.1667, 0.6667, 0.4278], ["Si", 0.3333, 0.0, 0.4278], ["Si", 0.1667, 0.1667, 0.4278], ["Si", 0.3333, 0.5, 0.4278], ["Si", 0.5, 0.8333, 0.4278], ["Si", 0.5, 0.3333, 0.4278], ["Si", 0.6667, 0.6667, 0.4278], ["Si", 0.8333, 0.0, 0.4278], ["Si", 0.6667, 0.1667, 0.4278], ["Si", 0.8333, 0.5, 0.4278], ["Si", 0.0, 0.8333, 0.4278], ["Si", 0.0, 0.3333, 0.4278], ["C", 1.0, 0.5, 0.4144], ["C", 0.1667, 0.8333, 0.4144], ["C", 0.0, 0.0, 0.4144], ["C", 0.1667, 0.3333, 0.4144], ["C", 0.3333, 0.6667, 0.4144], ["C", 0.3333, 0.1667, 0.4144], ["C", 0.5, 0.5, 0.4144], ["C", 0.6667, 0.8333, 0.4144], ["C", 0.5, 1.0, 0.4144], ["C", 0.6667, 0.3333, 0.4144], ["C", 0.8333, 0.6667, 0.4144], ["C", 0.8333, 0.1667, 0.4144], ["Si", 1.0, 0.5, 0.3736], ["Si", 0.1667, 0.8333, 0.3736], ["Si", 0.0, 0.0, 0.3736], ["Si", 0.1667, 0.3333, 0.3736], ["Si", 0.3333, 0.6667, 0.3736], ["Si", 0.3333, 0.1667, 0.3736], ["Si", 0.5, 0.5, 0.3736], ["Si", 0.6667, 0.8333, 0.3736], ["Si", 0.5, 1.0, 0.3736], ["Si", 0.6667, 0.3333, 0.3736], ["Si", 0.8333, 0.6667, 0.3736], ["Si", 0.8333, 0.1667, 0.3736], ["C", 0.1667, 0.6667, 0.36], ["C", 0.3333, 0.0, 0.36], ["C", 0.1667, 0.1667, 0.36], ["C", 0.3333, 0.5, 0.36], ["C", 0.5, 0.8333, 0.36], ["C", 0.5, 0.3333, 0.36], ["C", 0.6667, 0.6667, 0.36], ["C", 0.8333, 0.0, 0.36], ["C", 0.6667, 0.1667, 0.36], ["C", 0.8333, 0.5, 0.36], ["C", 0.0, 0.8333, 0.36], ["C", 0.0, 0.3333, 0.36], ["H", 0.1667, 0.6667, 0.3369], ["H", 0.3333, 0.0, 0.3369], ["H", 0.1667, 0.1667, 0.3369], ["H", 0.3333, 0.5, 0.3369], ["H", 0.5, 0.8333, 0.3369], ["H", 0.5, 0.3333, 0.3369], ["H", 0.6667, 0.6667, 0.3369], ["H", 0.8333, 0.0, 0.3369], ["H", 0.6667, 0.1667, 0.3369], ["H", 0.8333, 0.5, 0.3369], ["H", 0.0, 0.8333, 0.3369], ["H", 0.0, 0.3333, 0.3369], ["Si", 0.9952, 0.5003, 0.0004], ["Si", 0.1653, 0.8369, 0.9986], ["Si", 0.998, 0.0027, 0.9985], ["Si", 0.1672, 0.3371, 0.9999], ["Si", 0.3321, 0.6677, 0.9982], ["Si", 0.3304, 0.1656, 0.9998], ["Si", 0.4992, 0.501, 0.0006], ["Si", 0.6646, 0.8308, 0.9977], ["Si", 0.5, 0.0007, 0.9992], ["Si", 0.6633, 0.3322, 0.9995], ["Si", 0.833, 0.6672, 0.0003], ["Si", 0.8314, 0.169, 0.9995], ["C", 0.1647, 0.6684, 0.012], ["C", 0.3321, 0.0003, 0.0128], ["C", 0.1648, 0.1684, 0.0128], ["C", 0.3328, 0.5027, 0.0133], ["C", 0.4991, 0.8324, 0.0122], ["C", 0.4973, 0.3325, 0.0131], ["C", 0.6663, 0.6674, 0.0131], ["C", 0.8306, 0.0003, 0.012], ["C", 0.6655, 0.1673, 0.0134], ["C", 0.8304, 0.4995, 0.0136], ["C", 0.9996, 0.8364, 0.0128], ["C", 0.9995, 0.3351, 0.0129], ["Si", 0.1665, 0.6673, 0.0536], ["Si", 0.3329, 0.9999, 0.0538], ["Si", 0.1662, 0.1669, 0.0539], ["Si", 0.3333, 0.5008, 0.0541], ["Si", 0.5, 0.8327, 0.0535], ["Si", 0.4994, 0.3327, 0.0541], ["Si", 0.6666, 0.6671, 0.054], ["Si", 0.8324, 0.9997, 0.0535], ["Si", 0.6664, 0.1666, 0.054], ["Si", 0.8327, 0.4996, 0.0543], ["Si", 0.0002, 0.8342, 0.0538], ["Si", 0.9999, 0.3335, 0.0541], ["C", 0.1667, 0.5, 0.0677], ["C", 0.3333, 0.8333, 0.0677], ["C", 0.1667, 1.0, 0.0677], ["C", 0.3333, 0.3333, 0.0677], ["C", 0.5, 0.6667, 0.0677], ["C", 0.5, 0.1667, 0.0677], ["C", 0.6667, 0.5, 0.0677], ["C", 0.8333, 0.8333, 0.0677], ["C", 0.6667, 1.0, 0.0677], ["C", 0.8333, 0.3333, 0.0677], ["C", 0.0, 0.6667, 0.0677], ["C", 0.0, 0.1667, 0.0677], ["Si", 0.1667, 0.5, 0.1085], ["Si", 0.3333, 0.8333, 0.1085], ["Si", 0.1667, 1.0, 0.1085], ["Si", 0.3333, 0.3333, 0.1085], ["Si", 0.5, 0.6667, 0.1085], ["Si", 0.5, 0.1667, 0.1085], ["Si", 0.6667, 0.5, 0.1085], ["Si", 0.8333, 0.8333, 0.1085], ["Si", 0.6667, 1.0, 0.1085], ["Si", 0.8333, 0.3333, 0.1085], ["Si", 0.0, 0.6667, 0.1085], ["Si", 0.0, 0.1667, 0.1085], ["C", 0.1667, 0.6667, 0.1221], ["C", 0.3333, 0.0, 0.1221], ["C", 0.1667, 0.1667, 0.1221], ["C", 0.3333, 0.5, 0.1221], ["C", 0.5, 0.8333, 0.1221], ["C", 0.5, 0.3333, 0.1221], ["C", 0.6667, 0.6667, 0.1221], ["C", 0.8333, 0.0, 0.1221], ["C", 0.6667, 0.1667, 0.1221], ["C", 0.8333, 0.5, 0.1221], ["C", 0.0, 0.8333, 0.1221], ["C", 0.0, 0.3333, 0.1221], ["Si", 0.1667, 0.6667, 0.1628], ["Si", 0.3333, 0.0, 0.1628], ["Si", 0.1667, 0.1667, 0.1628], ["Si", 0.3333, 0.5, 0.1628], ["Si", 0.5, 0.8333, 0.1628], ["Si", 0.5, 0.3333, 0.1628], ["Si", 0.6667, 0.6667, 0.1628], ["Si", 0.8333, 0.0, 0.1628], ["Si", 0.6667, 0.1667, 0.1628], ["Si", 0.8333, 0.5, 0.1628], ["Si", 0.0, 0.8333, 0.1628], ["Si", 0.0, 0.3333, 0.1628], ["C", 1.0, 0.5, 0.1763], ["C", 0.1667, 0.8333, 0.1763], ["C", 0.0, 0.0, 0.1763], ["C", 0.1667, 0.3333, 0.1763], ["C", 0.3333, 0.6667, 0.1763], ["C", 0.3333, 0.1667, 0.1763], ["C", 0.5, 0.5, 0.1763], ["C", 0.6667, 0.8333, 0.1763], ["C", 0.5, 1.0, 0.1763], ["C", 0.6667, 0.3333, 0.1763], ["C", 0.8333, 0.6667, 0.1763], ["C", 0.8333, 0.1667, 0.1763], ["Si", 1.0, 0.5, 0.2171], ["Si", 0.1667, 0.8333, 0.2171], ["Si", 0.0, 0.0, 0.2171], ["Si", 0.1667, 0.3333, 0.2171], ["Si", 0.3333, 0.6667, 0.2171], ["Si", 0.3333, 0.1667, 0.2171], ["Si", 0.5, 0.5, 0.2171], ["Si", 0.6667, 0.8333, 0.2171], ["Si", 0.5, 1.0, 0.2171], ["Si", 0.6667, 0.3333, 0.2171], ["Si", 0.8333, 0.6667, 0.2171], ["Si", 0.8333, 0.1667, 0.2171], ["C", 0.1667, 0.6667, 0.2307], ["C", 0.3333, 0.0, 0.2307], ["C", 0.1667, 0.1667, 0.2307], ["C", 0.3333, 0.5, 0.2307], ["C", 0.5, 0.8333, 0.2307], ["C", 0.5, 0.3333, 0.2307], ["C", 0.6667, 0.6667, 0.2307], ["C", 0.8333, 0.0, 0.2307], ["C", 0.6667, 0.1667, 0.2307], ["C", 0.8333, 0.5, 0.2307], ["C", 0.0, 0.8333, 0.2307], ["C", 0.0, 0.3333, 0.2307], ["H", 0.1667, 0.6667, 0.2537], ["H", 0.3333, 0.0, 0.2537], ["H", 0.1667, 0.1667, 0.2537], ["H", 0.3333, 0.5, 0.2537], ["H", 0.5, 0.8333, 0.2537], ["H", 0.5, 0.3333, 0.2537], ["H", 0.6667, 0.6667, 0.2537], ["H", 0.8333, 0.0, 0.2537], ["H", 0.6667, 0.1667, 0.2537], ["H", 0.8333, 0.5, 0.2537], ["H", 0.0, 0.8333, 0.2537], ["H", 0.0, 0.3333, 0.2537], ["O", 0.1782, 0.3529, 0.9638], ["Nd", 0.1743, 0.1441, 0.6607], ["O", 0.1638, 0.3274, 0.8443], ["Sc", 0.1421, 0.5007, 0.9395], ["O", 0.3474, 0.1721, 0.6288], ["O", 0.7602, 0.1286, 0.7348], ["O", 0.9365, 0.0917, 0.7758], ["Nd", 0.3608, 0.5538, 0.6635], ["O", 0.5082, 0.9974, 0.6261], ["Sc", 0.1511, 0.0032, 0.934], ["O", 0.1348, 0.6348, 0.8476], ["O", 0.6841, 0.1211, 0.9106], ["O", 0.3285, 0.4862, 0.7279], ["O", 0.0082, 0.3573, 0.9077], ["Nd", 0.3292, 0.8601, 0.6593], ["O", 0.5707, 0.3304, 0.7239], ["O", 0.9315, 0.8448, 0.737], ["O", 0.4642, 0.5356, 0.8225], ["Nd", 0.4501, 0.2202, 0.8845], ["Sc", 0.3624, 0.3182, 0.7228], ["O", 0.4947, 0.4968, 0.9652], ["O", 0.3944, 0.2231, 0.8379], ["O", 0.4731, 0.9204, 0.8606], ["Nd", 0.9545, 0.0831, 0.7237], ["O", 0.7545, 0.6029, 0.6855], ["O", 0.821, 0.5021, 0.9156], ["Nd", 0.4077, 0.5604, 0.7757], ["O", 0.1639, 0.334, 0.6297], ["O", 0.789, 0.9827, 0.686], ["Sc", 0.9905, 0.675, 0.9364], ["O", 0.0043, 0.4902, 0.625], ["O", 0.3328, 0.7136, 0.8029], ["O", 0.1677, 0.5933, 0.6771], ["O", 0.472, 0.417, 0.9084], ["O", 0.5916, 0.0944, 0.6843], ["O", 0.6841, 0.3287, 0.6243], ["Sc", 0.5808, 0.9437, 0.7165], ["Sc", 0.47, 0.1705, 0.765], ["Nd", 0.7556, 0.8585, 0.783], ["O", 0.0633, 0.2748, 0.6889], ["O", 0.664, 0.3309, 0.9644], ["Sc", 0.1369, 0.4821, 0.8225], ["O", 0.3201, 0.662, 0.9624], ["Nd", 0.7989, 0.8076, 0.6579], ["O", 0.856, 0.3847, 0.6791], ["O", 0.187, 0.1896, 0.9115], ["O", 0.9019, 0.0716, 0.8808], ["Nd", 0.7129, 0.1062, 0.8615], ["Sc", 0.1358, 0.8979, 0.7244], ["O", 0.9666, 0.8317, 0.9128], ["Sc", 0.3534, 0.8389, 0.7669], ["Nd", 0.1187, 0.5074, 0.7234], ["O", 0.5005, 0.9989, 0.9646], ["Nd", 0.1988, 0.177, 0.8118], ["O", 0.367, 0.2888, 0.7706], ["O", 0.3755, 0.3476, 0.68], ["O", 0.1779, 0.7387, 0.7405], ["O", 0.3285, 0.9882, 0.7891], ["Nd", 0.9737, 0.6267, 0.6591], ["O", 0.671, 0.2992, 0.8614], ["O", 0.8309, 0.6589, 0.6255], ["Nd", 0.7757, 0.5793, 0.7355], ["O", 0.7185, 0.8817, 0.831], ["Sc", 0.7229, 0.2667, 0.7113], ["O", 0.6642, 0.6098, 0.7742], ["Sc", 0.3358, 0.3315, 0.9424], ["O", 0.9911, 0.9878, 0.6285], ["O", 0.6661, 0.8502, 0.6266], ["O", 0.1543, 0.8138, 0.6262], ["O", 0.6678, 0.8213, 0.9619], ["O", 0.9199, 0.35, 0.8288], ["Nd", 0.2673, 0.8729, 0.8344], ["O", 0.7973, 0.6151, 0.8484], ["O", 0.6539, 0.778, 0.8948], ["O", 0.3166, 0.1623, 0.9638], ["O", 0.8396, 0.1693, 0.6276], ["O", 0.1162, 0.8631, 0.6829], ["Sc", 0.7856, 0.306, 0.9365], ["O", 0.8355, 0.1803, 0.9638], ["Nd", 0.5097, 0.7212, 0.8531], ["Sc", 0.9887, 0.337, 0.6535], ["O", 0.3377, 0.6814, 0.6265], ["O", 0.1614, 0.8435, 0.9623], ["O", 0.5092, 0.511, 0.6287], ["O", 0.5457, 0.8176, 0.7564], ["O", 0.6463, 0.275, 0.7874], ["Nd", 0.5864, 0.3827, 0.6587], ["O", 0.3063, 0.0049, 0.9078], ["O", 0.1932, 0.112, 0.7173], ["O", 0.9867, 0.4974, 0.9638], ["O", 0.4884, 0.7972, 0.6827], ["O", 0.0943, 0.9578, 0.8355], ["Nd", 0.8157, 0.0051, 0.9313], ["O", 0.4417, 0.0029, 0.7365], ["O", 0.1277, 0.4337, 0.7794], ["O", 0.9997, 0.01, 0.9629], ["Nd", 0.8915, 0.8525, 0.8645], ["Sc", 0.6721, 0.0228, 0.6524], ["Nd", 0.6665, 0.6165, 0.9291], ["O", 0.8391, 0.6656, 0.9652], ["Nd", 0.868, 0.2782, 0.7795], ["O", 0.8795, 0.4301, 0.7404], ["Sc", 0.0849, 0.2537, 0.884], ["Nd", 0.3903, 0.868, 0.9273], ["O", 0.1553, 0.6629, 0.9161], ["Nd", 0.6119, 0.4291, 0.8202], ["Nd", 0.9073, 0.4987, 0.8691]]}, "definitions": "The barrier for holes is the channel's valence edge less the insulator's, and that for electrons is the insulator's conduction edge less the channel's. By our own rule, the glass's valence edge passes over one filled level for every 20 anions, which in oxides usually puts it 0.2 to 0.7 eV under the highest, and with nitrogen can put it further. Its conduction edge passes over up to as many empty levels that are spread over fewer than ten atoms.", "run_times": ["r²SCAN and HSE06 on the channel's crystal in our DFT code (8 atoms): 8 s on 16 vCPUs (Intel Xeon).", "melt, quench and vibrations of the glass with PET-MAD, 6 runs (100 atoms): 854 to 1,808 s each on 4 vCPUs (AMD EPYC, Intel Xeon).", "r²SCAN relaxation of the glass in our DFT code, 6 runs (100 atoms): 264 to 701 s each on 16 vCPUs (AMD EPYC, Intel Xeon).", "levels of the glass in our DFT code, once with HSE06 and twice with dielectric-dependent PBE0, 6 runs (100 atoms): 231 to 474 s each on 16 vCPUs (AMD EPYC, Intel Xeon).", "melt and quench of the insulator on the channel with PET-MAD, 10 runs (275 atoms): 754 to 4,986 s each on 16 vCPUs (AMD EPYC, Intel Xeon).", "r²SCAN relaxation of the stack in our DFT code, 10 runs (371 atoms): 276 to 831 s each on 16 vCPUs (AMD EPYC, Intel Xeon)."]}